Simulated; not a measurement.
{"formula": "BaB2C2", "space_group": "P4/mbm", "property": "orbital make-up of the electronic states", "method": {"name": "r²SCAN, with Löwdin's projections of the states", "program": "our DFT code", "known_error": "In our tests on 61 crystals, our DFT code and VASP agreed within 0.05 eV on a centre and 1 point on a share nine times in ten, but another choice of orbitals often changes a share by 10 to 60% of itself, and typically moves a centre by 0.1 eV, or by 0.3 for an early metal's d and 0.7 for a metal's p."}, "notes": ["Our DFT code projects the states on free atoms' orbitals, made orthogonal by Löwdin's method, and our own script averages over energy, so counts and shares are approximate.", "A shell's centre is the mean energy of the middle 80% of its filled states, over all its element's atoms, and its marks are the means around their 10% and 90% points. Its count includes its share of the bonds, so a formally empty shell has one too.", "Energies are from the Fermi level, and states are counted down to −17 eV. A shell may have gaps between its marks, so its centre is a mean and needn't be a level. Weight in a distant band can pull a mark far out, and the centre too.", "Densities of states are of both spins, and are converged to about 5%, except beside narrow peaks and in dips. Those at the Fermi level are averaged over about 0.1 eV, so beside a steep edge they take in its tail.", "The rest of the states lies in shells that aren't named, such as most elements' outer s, or in no orbital, as between the atoms. Most metals' empty p shells aren't projected on, so their neighbours' counts and shares take in part of that weight.", "The empty d shell of Ba is projected on for the shares, and not for the counts.", "The d shell of Ba is wide enough to take in part of the neighbours' states, so its weight at the Fermi level can be too high.", "These states are calculated without spin–orbit coupling, which would split Ba 5p."], "caution": "The crystal's structure or ground state is in some doubt; see the notes after the results.", "structure": {"cell": {"a": 5.423, "c": 4.523}, "sites": [["Ba", "2a", 0, 0, 0], ["B", "4h", 0.1403, 0.6403, 0.5], ["C", "4h", 0.3427, 0.8427, 0.5]], "relaxed_in": "r²SCAN", "starting_structure": "a calculated one from the Alexandria database"}, "values": {"filled_shells": {"Ba 5p": {"electrons_per_atom": 5.9, "centre_eV": -12.78, "lower_mark_eV": -13.9, "upper_mark_eV": -10.5}, "B 2p": {"electrons_per_atom": 2.3, "centre_eV": null, "lower_mark_eV": null, "upper_mark_eV": -0.9}, "C 2p": {"electrons_per_atom": 3.6, "centre_eV": -3.18, "lower_mark_eV": -8.4, "upper_mark_eV": -0.5}}, "states_at_the_fermi_level_per_eV_per_atom": 0.043, "mean_states_per_eV_per_atom_in_ranges_from_the_fermi_level": {"−1.5 to 0 eV": 0.48, "−0.3 to 0 eV": 0.31, "0 to 0.3 eV": 0.03, "0 to 1.5 eV": 0.077}, "shares_at_the_fermi_level_percent": {"C 2p": 64, "Ba 5d": 19, "B 2p": 14, "the rest": 3}, "states_at_the_fermi_level_per_eV_per_atom_of_its_element": {"Ba 5d": 0.041, "B 2p": 0.015, "C 2p": 0.069}}, "ground_state": {"method": "r²SCAN", "program": "our DFT code", "energy_above_hull_meV_per_atom": 32, "magnetic_order": "none"}, "notes_on_the_results": {"notes": ["Part of B 2p lies far down, among the s bands, which pull its lower mark down to −12.8 eV, and can pull its centre too, which comes out at −5.27 eV, so neither is given as a value.", "Within 1.5 eV of the Fermi level the density of states, per eV and atom and averaged over about 0.1 eV, is highest (0.64) at −0.45 eV. It stays above half of that from −1.73 to −0.18 eV, which reaches beyond those 1.5 eV. Within 1.5 eV of the Fermi level it is lowest (0.026) at +0.10 eV.", "The remaining notes are on the crystal's structure and ground state.", "The ground state's bands, in r²SCAN, touch or overlap only slightly, and that functional can close a real gap."]}, "run_times": {"this_property": ["Our DFT code, r²SCAN single point with density of states, 2 runs (10 atoms, 392 k-points, 2,160-point k-mesh for the density of states): 10 to 11 s each on 16 vCPUs (AMD EPYC).", "Of these, the runs added for the analysis of the shells (methods run: r²SCAN) used 2.9 vCPU-minutes.", "Of these, the runs added for the analysis of the Fermi level (methods run: r²SCAN) used 2.7 vCPU-minutes.", "A calculation may also rest on runs that weren't added for it."]}}